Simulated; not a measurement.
{"formula": "RbAuBr3", "space_group": "C2/m", "property": "orbital make-up of the electronic states", "method": {"name": "r²SCAN+rVV10, with Löwdin's projections of the states", "program": "our DFT code", "known_error": "In our tests on 61 crystals, our DFT code and VASP agreed within 0.05 eV on a centre and 1 point on a share nine times in ten, but another choice of orbitals often changes a share by 10 to 60% of itself, and typically moves a centre by 0.1 eV, or by 0.3 for an early metal's d and 0.7 for a metal's p."}, "notes": ["Our DFT code projects the states on free atoms' orbitals, made orthogonal by Löwdin's method, and our own script averages over energy, so counts and shares are approximate.", "A shell's centre is the mean energy of the middle 80% of its filled states, over all its element's atoms, and its marks are the means around their 10% and 90% points. Its count includes its share of the bonds, so a formally empty shell has one too.", "Energies are from the valence-band top, and states are counted down to −12 eV, or −17 for Rb 4p and Br 4p. A shell may have gaps between its marks, so its centre is a mean and needn't be a level. Weight in a distant band can pull a mark far out, and the centre too.", "The shares of the highest filled and the lowest empty state are means over any states that are degenerate with them. Those within 0.3 eV can differ, since a flatter band nearby can outweigh that state.", "The rest of the states lies in shells that aren't named, such as most elements' outer s, or in no orbital, as between the atoms. Most metals' empty p shells aren't projected on, so their neighbours' counts and shares take in part of that weight.", "These states are calculated without spin–orbit coupling, which would split Au 5d, Br 4p and Rb 4p."], "caution": "The crystal's structure or ground state is in some doubt; see the notes after the results.", "values": {"filled_shells": {"Rb 4p": {"electrons_per_atom": 6.0, "centre_eV": -10.1, "lower_mark_eV": -10.1, "upper_mark_eV": -10.1}, "Au 5d": {"electrons_per_atom": 9.4, "centre_eV": -3.37, "lower_mark_eV": -5.4, "upper_mark_eV": -1.2}, "Br 4p": {"electrons_per_atom": 5.5, "centre_eV": -2.3, "lower_mark_eV": -4.9, "upper_mark_eV": -1.0}}, "shares_within_0.3_eV_of_the_valence_band_top_percent": {"Br 4p": 50, "Au 5d": 31, "the rest": 19}, "shares_within_0.3_eV_of_the_conduction_band_bottom_percent": {"Br 4p": 64, "Au 5d": 31, "the rest": 5}, "shares_of_the_highest_filled_state_percent": {"Br 4p": 49, "Au 5d": 32, "the rest": 19}, "shares_of_the_lowest_empty_state_percent": {"Br 4p": 65, "Au 5d": 30, "the rest": 5}}, "structure": {"cell": {"a": 12.751, "b": 7.342, "c": 8.022, "beta": 120.32}, "sites": [["Rb", "4i", 0.2656, 0, 0.7676], ["Au", "2a", 0, 0, 0], ["Au", "2d", 0, 0.5, 0.5], ["Br", "4i", 0.279, 0, 0.3467], ["Br", "8j", 0.0308, 0.2382, 0.8082]], "relaxed_in": "r²SCAN+rVV10", "starting_structure": "a measured one from the Crystallography Open Database"}, "ground_state": {"method": "r²SCAN+rVV10", "program": "our DFT code", "energy_above_hull_meV_per_atom": 0, "magnetic_order": "none"}, "notes_on_the_results": {"notes": ["The highest energy at which Rb 4p holds most of the states is −10.02 eV, and the next band begins 3.85 eV above that.", "The remaining notes are on the crystal's structure and ground state.", "In r²SCAN+rVV10, a gap as narrow as this crystal's is often half the real one, or less."]}, "run_times": {"this_property": ["Our DFT code, r²SCAN+rVV10 single point with density of states (10 atoms, 180 k-points, 800-point k-mesh for the density of states): 53 s on 16 vCPUs (AMD EPYC)."]}}